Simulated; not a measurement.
{"material": "amorphous SiO₂/largely crystalline HfO₂ with an oxide layer of 50% Ba and 50% In, at 3.6×10¹⁴ cations/cm²", "family": "thinner and thicker dipole layers between amorphous silica and largely crystalline hafnia", "design": {"dopant": "Ba", "codopant": "In", "share": 50, "cations": 4}, "added_cations_1e14_per_cm2": {"Ba": 1.81, "In": 1.81}, "method": "Learned potentials made this structure. NEP89 quenched the two films, and PET-MAD relaxed them, and then, with every mass set to 25 u, melted the middle of the stack at 5000 K, held it at 3200 K for 4.5 ps, cooled it to 1400 K in 9 ps and then to 100 K, and relaxed it. r²SCAN at 500 eV (PAW, Γ point, dipole correction) then relaxed it for up to 12 steps, towards 0.12 eV/Å. Atoms tagged 0 stayed where the potentials put them, and those tagged 2 moved as one body. The undoped stacks' and crystalline oxides' values were calculated beforehand in the DFT code, with the same PAW files. A threshold shift is the vacuum step of a blank, which is the same stack with a layer of HfO₂, less this stack's. The blank's layer has as many cations as this one. What HSE06 adds to the blank is taken from a blank with eight. No cell was tested for whether bonds still join the silica to the hafnia.", "check_against_measurements": "At this dose the method failed its check. With La, Al and Y, mean shifts from the blank were 0.165 V off, where predicting no shift gives 0.166, though the three came out in the measured order. From the stack with no layer, which wasn't the check's zero, they were 0.05 V off. The measured values were interpolated or scaled from other doses, and the other elements and quantities are unchecked at this one. No measured shift was compared for Ba. No measured shift was compared for In.", "limits": "There is no silicon channel, gate metal or fixed charge, and the layer was put at the interface by hand. The potentials have no explicit long-range electrostatics. PET-MAD's energies favour large dipoles more than r²SCAN's do, so it probably exaggerates differences between layers. The slab's free faces can set its gap. The melt's height is fixed by an assumed volume for each oxide, which the added thickness mostly repeats.", "note": "This is one small glass. Its step scatters from glass to glass by 0.6 to 1.2 V, depending on the layer, so only the mean of many is a prediction. A state's shares are as the DFT code divides it among the atoms, and another division would give other shares.", "zero_of_the_shifts": "The blank only adds HfO₂ to HfO₂, which should shift nothing, yet its vacuum step lies 0.21 ± 0.05 V from that of the stack with no layer, for an unknown cause. So the zero of these shifts is unsure by about that much, and those from the blank were mostly more negative than the measured ones.", "threshold_shift_of_all_cells_V": {"mean": -0.468, "standard_error": 0.082, "cells": 128, "mean_from_the_stack_with_no_layer": -0.255}, "r2SCAN": {"vacuum_step_hafnia_less_silica_eV": -1.177, "slab_gap_eV": 3.559, "highest_filled_state_shares": {"Si": 0.0, "O": 0.95, "Hf": 0.05, "In": 0.0, "Ba": 0.0}, "lowest_empty_state_shares": {"Si": 0.07, "O": 0.52, "Hf": 0.02, "In": 0.39, "Ba": 0.0}, "threshold_shift_V": -0.686, "largest_force_left_eV_per_angstrom": 0.093, "dopants": {"Ba": {"effective_coordination_number": 6.78, "oxygen_bond_angstrom": 2.711, "share_of_its_oxygens_on_Si": 0.62, "share_of_its_oxygens_on_Hf": 0.69}, "In": {"effective_coordination_number": 4.35, "oxygen_bond_angstrom": 2.073, "share_of_its_oxygens_on_Si": 0.86, "share_of_its_oxygens_on_Hf": 0.14}}, "Si_O_Si_bridges": 41, "oxygens_on_one_Si": 14, "O_O_bonds": 0}, "structure_from_the_learned_potentials": {"cell_angstrom": [10.5, 10.5, 28.0], "elements": "Si O Si O O O O O O Si O O O O Si Si O Si O Si O O O O Si O Si Si O O Si O O Si Si Si O O O Si O Si O O O Si Si Si Si O O O O O O O O O O O Si Si O O Si O O Si O O O O Hf O O O O O O O O O O O Hf Hf Hf O Hf O O O O O Hf Hf O O Hf O Hf O O O Hf O O O O Hf Hf O O Hf O O O O Hf Hf O O Hf Hf O O Hf O O Hf O O O Hf Hf O O O Hf O Hf O Hf O O In In O Ba Ba O O O", "tags": "111010101100101011100001100001100000100110101101111001101110001000011100111121222112111212221112212122221211222122212111211211122111122112212222111111111", "positions_angstrom": [[6.284, 9.792, 11.026], [10.404, 1.065, 10.672], [1.978, 0.831, 14.255], [9.895, 1.526, 6.392], [6.633, 2.906, 12.635], [2.95, 8.216, 5.67], [1.227, 0.992, 15.705], [3.954, 6.67, 9.095], [7.377, 3.086, 10.186], [10.022, 0.847, 12.267], [7.539, 0.433, 5.624], [5.524, 9.154, 5.595], [2.328, 9.219, 16.921], [8.316, 4.594, 8.036], [8.17, 8.973, 13.125], [4.426, 3.384, 8.918], [3.2, 4.43, 12.125], [7.229, 4.456, 9.228], [1.939, 2.512, 10.79], [0.412, 2.685, 6.935], [1.203, 8.597, 7.581], [1.874, 0.763, 8.56], [1.94, 2.366, 6.519], [7.314, 5.798, 10.089], [9.439, 6.649, 15.648], [10.326, 4.081, 6.37], [7.068, 9.426, 6.065], [8.041, 10.284, 8.665], [0.317, 2.795, 8.564], [5.168, 8.888, 10.304], [2.093, 3.284, 12.247], [9.375, 7.399, 7.616], [2.1, 6.208, 7.164], [9.219, 7.242, 5.998], [4.06, 9.236, 6.325], [2.875, 1.327, 7.37], [0.753, 3.958, 12.833], [3.12, 4.274, 8.59], [8.546, 5.795, 5.673], [8.125, 3.305, 13.336], [6.698, 8.966, 12.358], [1.636, 7.568, 6.392], [8.747, 7.477, 12.769], [5.764, 4.244, 8.565], [0.156, 6.222, 14.709], [6.194, 2.441, 11.102], [8.265, 1.59, 6.501], [4.02, 8.278, 9.338], [1.401, 7.512, 10.534], [4.775, 2.933, 10.47], [7.627, 9.948, 10.148], [0.289, 7.352, 5.465], [3.415, 0.221, 6.326], [1.33, 7.126, 12.079], [2.62, 8.537, 10.147], [9.588, 9.929, 8.329], [7.928, 9.384, 14.654], [5.909, 0.84, 11.327], [9.096, 10.046, 12.375], [7.849, 1.303, 8.079], [10.303, 8.498, 8.379], [2.657, 5.803, 8.639], [1.515, 6.083, 9.73], [7.112, 9.356, 7.697], [8.732, 4.411, 6.492], [4.313, 8.902, 7.876], [8.168, 8.371, 5.464], [1.009, 1.76, 9.655], [2.556, 2.251, 13.54], [0.024, 8.152, 9.948], [4.19, 2.051, 8.015], [7.878, 3.098, 5.999], [3.771, 8.682, 15.636], [5.629, 5.869, 13.035], [9.506, 5.57, 16.947], [2.922, 3.404, 17.241], [0.666, 4.312, 22.535], [5.861, 6.081, 16.887], [4.168, 4.312, 22.535], [0.667, 9.561, 22.536], [9.419, 1.903, 20.526], [4.208, 8.474, 18.775], [4.079, 5.862, 18.898], [7.668, 9.56, 22.535], [7.424, 9.743, 16.549], [4.096, 5.032, 17.022], [5.887, 7.477, 18.372], [4.169, 9.561, 22.535], [2.458, 7.585, 18.464], [5.918, 9.878, 20.716], [5.916, 1.905, 20.526], [9.419, 9.878, 20.715], [4.151, 1.25, 18.738], [7.83, 3.516, 14.922], [3.806, 5.832, 13.424], [2.417, 8.41, 22.106], [4.164, 7.121, 22.473], [0.516, 8.534, 18.595], [9.419, 3.161, 22.108], [3.767, 4.691, 15.008], [4.168, 5.746, 21.005], [7.67, 4.312, 22.536], [7.67, 7.119, 22.476], [4.169, 1.871, 22.482], [9.538, 7.046, 18.458], [2.418, 4.63, 20.717], [5.612, 8.715, 16.439], [3.496, 7.664, 14.035], [9.419, 4.625, 20.713], [5.918, 3.161, 22.109], [9.419, 8.41, 22.107], [7.596, 0.766, 18.959], [0.668, 7.119, 22.48], [4.17, 0.499, 21.01], [2.412, 7.156, 20.522], [3.078, 6.818, 16.676], [0.669, 1.87, 22.481], [9.756, 8.087, 16.419], [7.452, 4.825, 16.734], [0.444, 9.83, 17.067], [2.42, 1.908, 20.528], [6.267, 0.869, 16.628], [9.347, 1.861, 18.406], [2.418, 3.163, 22.11], [0.452, 3.005, 18.119], [7.672, 5.955, 18.801], [2.246, 2.06, 18.477], [5.919, 4.628, 20.718], [5.919, 7.154, 20.524], [6.05, 1.948, 18.287], [9.206, 0.412, 16.932], [0.752, 6.071, 18.92], [7.967, 3.175, 17.93], [7.669, 0.496, 21.008], [0.668, 5.748, 21.006], [9.162, 2.081, 12.948], [7.668, 8.476, 18.129], [7.668, 1.869, 22.478], [0.67, 0.498, 21.009], [7.923, 6.327, 15.276], [7.67, 5.745, 21.006], [9.421, 7.154, 20.524], [5.918, 8.411, 22.106], [2.419, 9.882, 20.718], [0.772, 0.588, 18.73], [10.376, 5.86, 12.721], [7.253, 6.233, 12.033], [5.649, 3.581, 17.073], [0.836, 3.822, 15.661], [5.077, 2.278, 14.736], [8.607, 4.691, 12.613], [0.853, 0.454, 13.125], [3.312, 10.444, 14.552]]}, "structure_after_r2SCAN": {"cell_angstrom": [10.5, 10.5, 28.0], "elements": "Si O Si O O O O O O Si O O O O Si Si O Si O Si O O O O Si O Si Si O O Si O O Si Si Si O O O Si O Si O O O Si Si Si Si O O O O O O O O O O O Si Si O O Si O O Si O O O O Hf O O O O O O O O O O O Hf Hf Hf O Hf O O O O O Hf Hf O O Hf O Hf O O O Hf O O O O Hf Hf O O Hf O O O O Hf Hf O O Hf Hf O O Hf O O Hf O O O Hf Hf O O O Hf O Hf O Hf O O In In O Ba Ba O O O", "tags": "111010101100101011100001100001100000100110101101111001101110001000011100111121222112111212221112212122221211222122212111211211122111122112212222111111111", "positions_angstrom": [[6.258, 9.789, 10.975], [10.429, 1.081, 10.682], [1.918, 1.039, 14.204], [9.895, 1.526, 6.392], [6.638, 2.878, 12.515], [2.95, 8.216, 5.67], [1.338, 1.32, 15.729], [3.954, 6.67, 9.095], [7.394, 3.05, 10.101], [9.984, 0.892, 12.257], [7.539, 0.433, 5.624], [5.524, 9.154, 5.595], [2.017, 9.314, 16.492], [8.316, 4.594, 8.036], [8.121, 9.028, 13.023], [4.426, 3.384, 8.918], [3.079, 4.548, 11.831], [7.227, 4.482, 9.239], [2.0, 2.481, 10.671], [0.412, 2.685, 6.935], [1.203, 8.597, 7.581], [1.874, 0.763, 8.56], [1.94, 2.366, 6.519], [7.294, 5.773, 10.171], [9.206, 6.737, 15.233], [10.326, 4.081, 6.37], [7.068, 9.426, 6.065], [8.041, 10.284, 8.665], [0.317, 2.795, 8.564], [5.173, 8.848, 10.279], [2.004, 3.4, 12.023], [9.375, 7.399, 7.616], [2.1, 6.208, 7.164], [9.219, 7.242, 5.998], [4.06, 9.236, 6.325], [2.875, 1.327, 7.37], [0.605, 4.05, 12.449], [3.12, 4.274, 8.59], [8.546, 5.795, 5.673], [8.084, 3.338, 13.212], [6.623, 9.002, 12.331], [1.636, 7.568, 6.392], [8.703, 7.561, 12.55], [5.764, 4.244, 8.565], [-0.016, 6.34, 14.363], [6.204, 2.422, 10.998], [8.265, 1.59, 6.501], [4.028, 8.274, 9.318], [1.44, 7.551, 10.495], [4.767, 2.941, 10.461], [7.624, 9.913, 10.132], [0.289, 7.352, 5.465], [3.415, 0.221, 6.326], [1.458, 7.109, 12.038], [2.63, 8.582, 10.101], [9.588, 9.929, 8.329], [7.867, 9.441, 14.536], [5.877, 0.836, 11.211], [9.035, 10.118, 12.289], [7.849, 1.303, 8.079], [10.303, 8.498, 8.379], [2.657, 5.803, 8.639], [1.498, 6.118, 9.698], [7.112, 9.356, 7.697], [8.732, 4.411, 6.492], [4.313, 8.902, 7.876], [8.168, 8.371, 5.464], [1.006, 1.744, 9.623], [2.362, 2.422, 13.378], [0.035, 8.164, 9.958], [4.19, 2.051, 8.015], [7.878, 3.098, 5.999], [3.65, 8.841, 15.364], [5.34, 5.757, 12.84], [9.228, 5.649, 16.519], [2.694, 3.608, 16.972], [0.395, 4.381, 22.065], [5.624, 6.235, 16.439], [3.896, 4.382, 22.066], [0.396, 9.63, 22.066], [9.148, 1.972, 20.056], [3.945, 8.611, 18.301], [3.814, 6.017, 18.451], [7.396, 9.629, 22.065], [7.22, 10.004, 16.356], [3.849, 5.194, 16.605], [5.663, 7.615, 17.94], [3.898, 9.63, 22.066], [2.202, 7.7, 18.038], [5.647, 9.947, 20.246], [5.645, 1.974, 20.056], [9.148, 9.947, 20.245], [3.894, 1.316, 18.258], [7.742, 3.578, 14.77], [3.495, 6.068, 13.098], [2.146, 8.48, 21.636], [3.893, 7.19, 22.003], [0.246, 8.641, 18.263], [9.147, 3.23, 21.638], [3.288, 4.898, 14.648], [3.897, 5.815, 20.536], [7.399, 4.381, 22.066], [7.399, 7.188, 22.006], [3.898, 1.94, 22.013], [9.29, 7.132, 18.021], [2.146, 4.699, 20.247], [5.477, 8.9, 16.17], [3.622, 7.951, 13.684], [9.147, 4.694, 20.243], [5.647, 3.23, 21.639], [9.147, 8.479, 21.637], [7.303, 0.782, 18.408], [0.397, 7.188, 22.01], [3.898, 0.568, 20.54], [2.141, 7.226, 20.052], [2.872, 6.999, 16.238], [0.397, 1.939, 22.012], [9.582, 8.123, 16.064], [7.2, 4.937, 16.401], [0.175, 9.886, 16.746], [2.148, 1.977, 20.058], [5.991, 1.074, 16.165], [9.111, 2.016, 17.972], [2.147, 3.232, 21.64], [0.199, 3.108, 17.7], [7.404, 6.042, 18.342], [2.003, 2.044, 17.877], [5.648, 4.698, 20.248], [5.648, 7.223, 20.054], [5.778, 2.089, 17.848], [9.047, 0.608, 16.458], [0.51, 6.16, 18.435], [7.641, 3.303, 17.653], [7.398, 0.565, 20.538], [0.396, 5.817, 20.536], [9.16, 2.142, 12.916], [7.495, 8.577, 17.798], [7.397, 1.938, 22.008], [0.398, 0.567, 20.539], [7.702, 6.41, 14.789], [7.399, 5.814, 20.536], [9.15, 7.223, 20.054], [5.647, 8.48, 21.636], [2.148, 9.951, 20.249], [0.437, 0.678, 18.356], [10.259, 5.932, 12.38], [7.094, 6.262, 12.162], [5.385, 3.738, 16.636], [0.652, 4.036, 15.345], [4.866, 2.533, 14.34], [8.522, 4.722, 12.493], [0.719, 0.484, 13.252], [3.261, 10.67, 14.386]]}, "run_times": ["melt and quench of 2 cells with the learned potential PET-MAD, 64 runs (153 atoms): 2,117 to 4,718 s each on 4 vCPUs (AMD EPYC, Intel Xeon).", "r²SCAN relaxation, 128 runs (153 atoms): 93 to 873 s each on 16 vCPUs (AMD EPYC, Intel Xeon).", "HSE06 single point, 4 runs (153 atoms): 339 to 853 s each on 16 vCPUs (AMD EPYC, Intel Xeon)."]}